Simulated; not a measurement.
{"series": "HfO2 with n Y on cation sites and n H on anion sites, in a cell of 32 formula units, stress-free", "what_changes": "the number n", "about": "These values are gathered from the members' own records, and the series may have further members that aren't given here. A pair of members is compared in the methods that have both. The methods disagree on it if two put it in opposite orders, each by more than any stated margin, and it's otherwise too close to tell if one is within that margin. Signs are counted likewise. A percentage is null where the mean size is within the margin. Agreement between methods doesn't show that they're right.", "quantities": [{"quantity": "the monoclinic (P2₁/c) phase's energy over the polar phase's, in meV per formula unit", "methods_and_checks": ["DFT, from structures that the learned potential PET-MAD proposed. Each semilocal functional has its own relaxations, and any other method is a single point on those of r²SCAN+rVV10. The nearest checks against measurements follow, for r²SCAN+rVV10. The tetragonal phase's energy over the monoclinic's at 0 K, against the heats of that change in hot HfO2 and ZrO2: 28% too high on 2 values (mark 30%); the change is 98% off. This missed our marks. Whether the dopants with which one lab found a high remanent polarisation (Y, La, Sr, Ba, Nd, Sm and Er) favour polar over monoclinic HfO2, at 6.25%, more than those with a low one (Al, Ga, In, Mg, Co and Ni): 42 of 42 pairs go the right way. This met our marks. The order within either group wasn't tested. Which way HfO2's phases move with more Y, Sr, Ba, Mg or Ce, against experiment: 5 of 6 go the right way. This met our marks. The wrong one is Mg's."], "members": [{"member": "n = 0 (Hf32O64)", "r²SCAN+rVV10": -44.2, "r²SCAN": -61.7, "PBEsol": -60.8, "LDA": -49.6, "HSE06": -69.3, "RPA@r²SCAN": -45.1}, {"member": "n = 1 (Hf31YO63H)", "r²SCAN+rVV10": -40.5, "r²SCAN": -58.0, "PBEsol": -57.1, "LDA": -45.9, "HSE06": -66.4}, {"member": "n = 2 (Hf30Y2O62H2)", "r²SCAN+rVV10": -36.1, "r²SCAN": -53.5, "PBEsol": -52.7, "LDA": -41.3, "HSE06": -63.1}], "agreement": {"margin": 2.0, "all methods": {"on_each_member's_sign": {"agree": 3, "disagree": 0}, "on_each_pair's_order": {"agree": 3, "disagree": 0}}, "r²SCAN against r²SCAN+rVV10": {"on_each_member's_sign": {"agree": 3, "disagree": 0}, "on_each_pair's_order": {"agree": 3, "disagree": 0}, "mean_difference": -17.5, "mean_absolute_difference_as_percent_of_the_mean_size": 43.4, "mean_absolute_difference_in_changes_between_members_as_percent_of_their_mean_size": 1.2}, "PBEsol against r²SCAN+rVV10": {"on_each_member's_sign": {"agree": 3, "disagree": 0}, "on_each_pair's_order": {"agree": 3, "disagree": 0}, "mean_difference": -16.6, "mean_absolute_difference_as_percent_of_the_mean_size": 41.2, "mean_absolute_difference_in_changes_between_members_as_percent_of_their_mean_size": 0.0}, "LDA against r²SCAN+rVV10": {"on_each_member's_sign": {"agree": 3, "disagree": 0}, "on_each_pair's_order": {"agree": 3, "disagree": 0}, "mean_difference": -5.33, "mean_absolute_difference_as_percent_of_the_mean_size": 13.2, "mean_absolute_difference_in_changes_between_members_as_percent_of_their_mean_size": 2.5}, "HSE06 against r²SCAN+rVV10": {"on_each_member's_sign": {"agree": 3, "disagree": 0}, "on_each_pair's_order": {"agree": 3, "disagree": 0}, "mean_difference": -26.0, "mean_absolute_difference_as_percent_of_the_mean_size": 64.6, "mean_absolute_difference_in_changes_between_members_as_percent_of_their_mean_size": 23.5}}}, {"quantity": "the tetragonal (P4₂/nmc) phase's energy over the polar phase's, in meV per formula unit", "methods_and_checks": ["DFT, from structures that the learned potential PET-MAD proposed. Each semilocal functional has its own relaxations, and any other method is a single point on those of r²SCAN+rVV10. The nearest checks against measurements follow, for r²SCAN+rVV10. The tetragonal phase's energy over the monoclinic's at 0 K, against the heats of that change in hot HfO2 and ZrO2: 28% too high on 2 values (mark 30%); the change is 98% off. This missed our marks. Whether the dopants with which one lab found a high remanent polarisation (Y, La, Sr, Ba, Nd, Sm and Er) favour polar over monoclinic HfO2, at 6.25%, more than those with a low one (Al, Ga, In, Mg, Co and Ni): 42 of 42 pairs go the right way. This met our marks. The order within either group wasn't tested. Which way HfO2's phases move with more Y, Sr, Ba, Mg or Ce, against experiment: 5 of 6 go the right way. This met our marks. The wrong one is Mg's."], "members": [{"member": "n = 0 (Hf32O64)", "r²SCAN+rVV10": 81.3, "r²SCAN": 82.7, "PBEsol": 75.3, "LDA": 68.3, "HSE06": 77.2, "RPA@r²SCAN": 74.4}, {"member": "n = 1 (Hf31YO63H)", "note": "Its own record lists a doubt. In r²SCAN, the tetragonal phase distorted past our own limits for counting it as that phase.", "r²SCAN+rVV10": 75.2, "PBEsol": 69.5, "LDA": 62.1}, {"member": "n = 2 (Hf30Y2O62H2)", "note": "Its own record lists a doubt. In r²SCAN, the tetragonal phase relaxed to a structure nearer to the polar phase.", "r²SCAN+rVV10": 64.4, "PBEsol": 58.5, "LDA": 49.9, "HSE06": 61.2}]}, {"quantity": "the polar phase's gap, in eV", "methods_and_checks": ["DFT, from structures that the learned potential PET-MAD proposed. Each semilocal functional has its own relaxations, and any other method is a single point on those of r²SCAN+rVV10. The gap counts a defect's level. The nearest checks against measurements follow. The HSE06 gap, against a film of Hf0.5Zr0.5O2: 6% too high on 1 value (mark 10%). This met our marks."], "members": [{"member": "n = 0 (Hf32O64)", "r²SCAN+rVV10": 4.98, "r²SCAN": 4.98, "PBEsol": 4.38, "LDA": 4.37, "HSE06": 6.14, "G₀W₀@r²SCAN": 6.47}, {"member": "n = 1 (Hf31YO63H)", "r²SCAN+rVV10": 4.85, "r²SCAN": 4.87, "PBEsol": 4.28, "LDA": 4.26, "HSE06": 5.99}, {"member": "n = 2 (Hf30Y2O62H2)", "r²SCAN+rVV10": 4.82, "r²SCAN": 4.84, "PBEsol": 4.25, "LDA": 4.23, "HSE06": 5.96}], "agreement": {"margin": 0.03, "all methods": {"on_each_member's_sign": {"agree": 3, "disagree": 0}, "on_each_pair's_order": {"agree": 2, "disagree": 0, "too_close_to_tell": 1}}, "r²SCAN against r²SCAN+rVV10": {"on_each_member's_sign": {"agree": 3, "disagree": 0}, "on_each_pair's_order": {"agree": 2, "disagree": 0, "too_close_to_tell": 1}, "mean_difference": 0.0133, "mean_absolute_difference_as_percent_of_the_mean_size": 0.3, "mean_absolute_difference_in_changes_between_members_as_percent_of_their_mean_size": 12.5}, "PBEsol against r²SCAN+rVV10": {"on_each_member's_sign": {"agree": 3, "disagree": 0}, "on_each_pair's_order": {"agree": 2, "disagree": 0, "too_close_to_tell": 1}, "mean_difference": -0.58, "mean_absolute_difference_as_percent_of_the_mean_size": 11.9, "mean_absolute_difference_in_changes_between_members_as_percent_of_their_mean_size": 18.8}, "LDA against r²SCAN+rVV10": {"on_each_member's_sign": {"agree": 3, "disagree": 0}, "on_each_pair's_order": {"agree": 2, "disagree": 0, "too_close_to_tell": 1}, "mean_difference": -0.597, "mean_absolute_difference_as_percent_of_the_mean_size": 12.2, "mean_absolute_difference_in_changes_between_members_as_percent_of_their_mean_size": 12.5}, "HSE06 against r²SCAN+rVV10": {"on_each_member's_sign": {"agree": 3, "disagree": 0}, "on_each_pair's_order": {"agree": 2, "disagree": 0, "too_close_to_tell": 1}, "mean_difference": 1.15, "mean_absolute_difference_as_percent_of_the_mean_size": 23.5, "mean_absolute_difference_in_changes_between_members_as_percent_of_their_mean_size": 12.5}}}, {"quantity": "the barrier to uniform reversal by the tetragonal structure, in meV per formula unit", "methods_and_checks": ["DFT, from structures that the learned potential PET-MAD proposed. Each semilocal functional has its own relaxations, and any other method is a single point on those of r²SCAN+rVV10. A barrier is its top over the starting state, so it leaves out the larger climb from any lower structure on the way. Barriers have no measured values. The nearest checks against measurements follow, for r²SCAN+rVV10. The steepest slope of a uniform reversal's energy against its polarisation, on the route where it's least, against the coercive fields along c of (111) HfO2 films with Ce, Y or Zr: 7.7 times as large on 5 values (mark 50%). This missed our marks. Films switch by nuclei and moving walls."], "members": [{"member": "n = 0 (Hf32O64)", "r²SCAN+rVV10": 85.6, "r²SCAN": 84.6, "PBEsol": 79.8, "LDA": 78.9, "HSE06": 80.2, "RPA@r²SCAN": 83.9}, {"member": "n = 1 (Hf31YO63H)", "r²SCAN+rVV10": 79.2, "r²SCAN": 79.7, "PBEsol": 73.6, "LDA": 72.4, "HSE06": 73.7}, {"member": "n = 2 (Hf30Y2O62H2)", "r²SCAN+rVV10": 78.7, "r²SCAN": 78.6, "PBEsol": 72.7, "LDA": 70.8, "HSE06": 73.2}], "agreement": {"margin": 2.0, "all methods": {"on_each_member's_sign": {"agree": 3, "disagree": 0}, "on_each_pair's_order": {"agree": 2, "disagree": 0, "too_close_to_tell": 1}}, "r²SCAN against r²SCAN+rVV10": {"on_each_member's_sign": {"agree": 3, "disagree": 0}, "on_each_pair's_order": {"agree": 2, "disagree": 0, "too_close_to_tell": 1}, "mean_difference": -0.2, "mean_absolute_difference_as_percent_of_the_mean_size": 0.7, "mean_absolute_difference_in_changes_between_members_as_percent_of_their_mean_size": 21.7}, "PBEsol against r²SCAN+rVV10": {"on_each_member's_sign": {"agree": 3, "disagree": 0}, "on_each_pair's_order": {"agree": 2, "disagree": 0, "too_close_to_tell": 1}, "mean_difference": -5.8, "mean_absolute_difference_as_percent_of_the_mean_size": 7.1, "mean_absolute_difference_in_changes_between_members_as_percent_of_their_mean_size": 5.8}, "LDA against r²SCAN+rVV10": {"on_each_member's_sign": {"agree": 3, "disagree": 0}, "on_each_pair's_order": {"agree": 2, "disagree": 0, "too_close_to_tell": 1}, "mean_difference": -7.13, "mean_absolute_difference_as_percent_of_the_mean_size": 8.8, "mean_absolute_difference_in_changes_between_members_as_percent_of_their_mean_size": 17.4}, "HSE06 against r²SCAN+rVV10": {"on_each_member's_sign": {"agree": 3, "disagree": 0}, "on_each_pair's_order": {"agree": 2, "disagree": 0, "too_close_to_tell": 1}, "mean_difference": -5.47, "mean_absolute_difference_as_percent_of_the_mean_size": 6.7, "mean_absolute_difference_in_changes_between_members_as_percent_of_their_mean_size": 1.4}}}, {"quantity": "the barrier to uniform reversal across the cation planes, in meV per formula unit", "methods_and_checks": ["DFT, from structures that the learned potential PET-MAD proposed. Each semilocal functional has its own relaxations, and any other method is a single point on those of r²SCAN+rVV10. A barrier is its top over the starting state, so it leaves out the larger climb from any lower structure on the way. Barriers have no measured values. The nearest checks against measurements follow, for r²SCAN+rVV10. The steepest slope of a uniform reversal's energy against its polarisation, on the route where it's least, against the coercive fields along c of (111) HfO2 films with Ce, Y or Zr: 7.7 times as large on 5 values (mark 50%). This missed our marks. Films switch by nuclei and moving walls."], "members": [{"member": "n = 0 (Hf32O64)", "r²SCAN+rVV10": 167.7, "r²SCAN": 182.0, "PBEsol": 170.5, "LDA": 166.2, "HSE06": 200.1, "RPA@r²SCAN": 180.2}, {"member": "n = 1 (Hf31YO63H)", "r²SCAN+rVV10": 163.7, "r²SCAN": 177.1, "PBEsol": 166.3, "LDA": 162.7, "HSE06": 194.7}, {"member": "n = 2 (Hf30Y2O62H2)", "r²SCAN+rVV10": 158.8, "r²SCAN": 171.3, "PBEsol": 160.9, "LDA": 151.1, "HSE06": 188.5}], "agreement": {"margin": 2.0, "all methods": {"on_each_member's_sign": {"agree": 3, "disagree": 0}, "on_each_pair's_order": {"agree": 3, "disagree": 0}}, "r²SCAN against r²SCAN+rVV10": {"on_each_member's_sign": {"agree": 3, "disagree": 0}, "on_each_pair's_order": {"agree": 3, "disagree": 0}, "mean_difference": 13.4, "mean_absolute_difference_as_percent_of_the_mean_size": 8.2, "mean_absolute_difference_in_changes_between_members_as_percent_of_their_mean_size": 20.2}, "PBEsol against r²SCAN+rVV10": {"on_each_member's_sign": {"agree": 3, "disagree": 0}, "on_each_pair's_order": {"agree": 3, "disagree": 0}, "mean_difference": 2.5, "mean_absolute_difference_as_percent_of_the_mean_size": 1.5, "mean_absolute_difference_in_changes_between_members_as_percent_of_their_mean_size": 7.9}, "LDA against r²SCAN+rVV10": {"on_each_member's_sign": {"agree": 3, "disagree": 0}, "on_each_pair's_order": {"agree": 3, "disagree": 0}, "mean_difference": -3.4, "mean_absolute_difference_as_percent_of_the_mean_size": 2.1, "mean_absolute_difference_in_changes_between_members_as_percent_of_their_mean_size": 75.3}, "HSE06 against r²SCAN+rVV10": {"on_each_member's_sign": {"agree": 3, "disagree": 0}, "on_each_pair's_order": {"agree": 3, "disagree": 0}, "mean_difference": 31.0, "mean_absolute_difference_as_percent_of_the_mean_size": 19.0, "mean_absolute_difference_in_changes_between_members_as_percent_of_their_mean_size": 30.3}}}, {"quantity": "the barrier on the lowest free path found, in meV per formula unit", "methods_and_checks": ["DFT, from structures that the learned potential PET-MAD proposed. Each semilocal functional has its own relaxations, and any other method is a single point on those of r²SCAN+rVV10. A barrier is its top over the starting state, so it leaves out the larger climb from any lower structure on the way. On a free path the rows of atoms needn't reverse in step, so its barrier depends on the cell's size. The main method is r²SCAN+rVV10. The other methods have only the saddle that is highest in the main one. Barriers have no measured values. The nearest checks against measurements follow, for r²SCAN+rVV10. The steepest slope of a uniform reversal's energy against its polarisation, on the route where it's least, against the coercive fields along c of (111) HfO2 films with Ce, Y or Zr: 7.7 times as large on 5 values (mark 50%). This missed our marks. Films switch by nuclei and moving walls."], "members": [{"member": "n = 0 (Hf32O64)", "r²SCAN+rVV10": 60.9, "r²SCAN": 65.4, "PBEsol": 60.0, "LDA": 59.7}, {"member": "n = 1 (Hf31YO63H)", "r²SCAN+rVV10": 61.5, "r²SCAN": 65.8, "PBEsol": 60.4, "LDA": 60.4}, {"member": "n = 2 (Hf30Y2O62H2)", "r²SCAN+rVV10": 46.9, "r²SCAN": 51.0, "PBEsol": 46.2, "LDA": 45.5, "HSE06": 55.9}]}, {"quantity": "the polarisation that reverses by the tetragonal structure, in μC/cm²", "methods_and_checks": ["DFT, from structures that the learned potential PET-MAD proposed. Each semilocal functional has its own relaxations, and any other method is a single point on those of r²SCAN+rVV10. The nearest checks against measurements follow, for r²SCAN+rVV10. The polarisation by the tetragonal route, against spontaneous ones inferred from Y-doped HfO2 films: 12% off on 3 values (mark 20%). This met our marks. That polarisation, against √3 times the remanent one of (111) HfO2 films with Ce, Y or Zr: 2.1 times as large on 5 values (mark 20%); the changes are 46% off; 2 of 2 go the right way. This missed our marks. A remanent value counts only the part of a film that is polar and switches."], "members": [{"member": "n = 0 (Hf32O64)", "r²SCAN+rVV10": 53.9, "r²SCAN": 52.2, "PBEsol": 54.4, "LDA": 56.9}, {"member": "n = 1 (Hf31YO63H)", "r²SCAN+rVV10": 52.1, "r²SCAN": 50.2, "PBEsol": 52.4, "LDA": 54.7}, {"member": "n = 2 (Hf30Y2O62H2)", "r²SCAN+rVV10": 50.0, "r²SCAN": 48.2, "PBEsol": 50.3, "LDA": 52.6}], "agreement": {"margin": 0.3, "all methods": {"on_each_member's_sign": {"agree": 3, "disagree": 0}, "on_each_pair's_order": {"agree": 3, "disagree": 0}}, "r²SCAN against r²SCAN+rVV10": {"on_each_member's_sign": {"agree": 3, "disagree": 0}, "on_each_pair's_order": {"agree": 3, "disagree": 0}, "mean_difference": -1.8, "mean_absolute_difference_as_percent_of_the_mean_size": 3.5, "mean_absolute_difference_in_changes_between_members_as_percent_of_their_mean_size": 5.1}, "PBEsol against r²SCAN+rVV10": {"on_each_member's_sign": {"agree": 3, "disagree": 0}, "on_each_pair's_order": {"agree": 3, "disagree": 0}, "mean_difference": 0.367, "mean_absolute_difference_as_percent_of_the_mean_size": 0.7, "mean_absolute_difference_in_changes_between_members_as_percent_of_their_mean_size": 5.1}, "LDA against r²SCAN+rVV10": {"on_each_member's_sign": {"agree": 3, "disagree": 0}, "on_each_pair's_order": {"agree": 3, "disagree": 0}, "mean_difference": 2.73, "mean_absolute_difference_as_percent_of_the_mean_size": 5.3, "mean_absolute_difference_in_changes_between_members_as_percent_of_their_mean_size": 10.3}}}, {"quantity": "the polarisation that reverses across the cation planes, in μC/cm²", "methods_and_checks": ["DFT, from structures that the learned potential PET-MAD proposed. Each semilocal functional has its own relaxations, and any other method is a single point on those of r²SCAN+rVV10. The nearest checks against measurements follow, for r²SCAN+rVV10. The polarisation by the tetragonal route, against spontaneous ones inferred from Y-doped HfO2 films: 12% off on 3 values (mark 20%). This met our marks. That polarisation, against √3 times the remanent one of (111) HfO2 films with Ce, Y or Zr: 2.1 times as large on 5 values (mark 20%); the changes are 46% off; 2 of 2 go the right way. This missed our marks. A remanent value counts only the part of a film that is polar and switches."], "members": [{"member": "n = 0 (Hf32O64)", "r²SCAN+rVV10": 68.2, "r²SCAN": 69.3, "PBEsol": 67.7, "LDA": 67.4}, {"member": "n = 1 (Hf31YO63H)", "r²SCAN+rVV10": 67.4, "r²SCAN": 68.7, "PBEsol": 67.2, "LDA": 66.9}, {"member": "n = 2 (Hf30Y2O62H2)", "r²SCAN+rVV10": 66.8, "r²SCAN": 68.0, "PBEsol": 66.6, "LDA": 66.4}], "agreement": {"margin": 0.3, "all methods": {"on_each_member's_sign": {"agree": 3, "disagree": 0}, "on_each_pair's_order": {"agree": 3, "disagree": 0}}, "r²SCAN against r²SCAN+rVV10": {"on_each_member's_sign": {"agree": 3, "disagree": 0}, "on_each_pair's_order": {"agree": 3, "disagree": 0}, "mean_difference": 1.2, "mean_absolute_difference_as_percent_of_the_mean_size": 1.8, "mean_absolute_difference_in_changes_between_members_as_percent_of_their_mean_size": 14.3}, "PBEsol against r²SCAN+rVV10": {"on_each_member's_sign": {"agree": 3, "disagree": 0}, "on_each_pair's_order": {"agree": 3, "disagree": 0}, "mean_difference": -0.3, "mean_absolute_difference_as_percent_of_the_mean_size": 0.4, "mean_absolute_difference_in_changes_between_members_as_percent_of_their_mean_size": 21.4}, "LDA against r²SCAN+rVV10": {"on_each_member's_sign": {"agree": 3, "disagree": 0}, "on_each_pair's_order": {"agree": 3, "disagree": 0}, "mean_difference": -0.567, "mean_absolute_difference_as_percent_of_the_mean_size": 0.8, "mean_absolute_difference_in_changes_between_members_as_percent_of_their_mean_size": 28.6}}}]}